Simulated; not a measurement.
{"formula": "YScRhPt", "space_group": "P4mm", "property": "plasma frequency and Fermi velocity", "method": {"name": "r²SCAN", "program": "The DFT code and BoltzTraP2 26.3.1", "known_error": "In our tests on 28 metals, its plasma frequencies missed the measured ones by 13% in the median and were mostly too high, most of all in the magnets Fe and FeSn, at 1.7 and 2.6 times the measured."}, "notes": ["BoltzTraP2 interpolated the bands from 605 irreducible k-points. The sums over the Fermi surface are at 300 K, without spin–orbit coupling. The plasma frequency is Drude's, unscreened. All electrons are taken to have one mean free path λ, which isn't calculated. Correlations that make electrons heavier are left out."], "values": {"plasma_frequency_eV": 5.61, "rms_fermi_velocity_1e5_m_per_s": 6.66, "resistivity_times_mean_free_path_1e-16_ohm_m2": 11.2, "lowest_plasma_frequency_eV": 5.21, "highest_plasma_frequency_eV": 6.35, "resistivity_times_mean_free_path_along_best_axis_1e-16_ohm_m2": 9.21, "resistivity_times_mean_free_path_along_worst_axis_1e-16_ohm_m2": 12.5}, "structure": {"cell": {"a": 3.324, "c": 6.808}, "sites": [["Y", "1a", 0, 0, 0], ["Sc", "1a", 0, 0, 0.4933], ["Rh", "1b", 0.5, 0.5, 0.2687], ["Pt", "1b", 0.5, 0.5, 0.7251]], "relaxed_in": "r²SCAN", "starting_structure": "a calculated one from the Alexandria database"}, "ground_state": {"method": "r²SCAN", "program": "dft", "energy_above_hull_meV_per_atom": 104, "magnetic_order": "none"}, "notes_on_the_results": {"notes": ["The plasma frequency is 5.21 eV in the ab plane and 6.35 along c, with a root mean square of 5.61. On their own k-mesh, these sums have 0.51 states per eV and atom at the Fermi level.", "The resistivity times λ is 12.5 × 10⁻¹⁶ Ω m² in the ab plane and 9.21 along c, with a harmonic mean of 11.2."]}, "run_times": {"this_property": ["r²SCAN single point with band energies, 5 runs (4 atoms, 576 k-points): from 19 s to 49 s (both of those: bands at 320 k-points) on 4 vCPUs (Intel Xeon), summing to 2.7 min.", "BoltzTraP2, band interpolation and Boltzmann transport, 3 runs (4 atoms): from 8 s (5 bands, 105 irreducible k-points) to 9 s (4 bands, 605 irreducible k-points) on 4 vCPUs (AMD EPYC), summing to 26 s.", "Together these used 13 vCPU-minutes."]}}